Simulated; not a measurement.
{"material": "amorphous Si₅₁Al₄₉ oxynitride with 12% N", "family": "silicate glasses and oxynitrides", "design": {"base": "Si", "second": "Al", "second_percent": 49, "third": null, "third_percent": 0, "fourth": null, "fourth_percent": 0, "nitrogen": 12}, "nominal_atomic_percent": {"Al": 18.45, "N": 7.48, "O": 54.86, "Si": 19.2}, "method": "One cell of this glass, which learned potentials quenched from the melt and DFT then relaxed. One cell's values scatter about the glass's. Springs kept the hot anions from pairing. So fast a quench leaves more disorder than a real glass has, and the composition may really crystallise or unmix. VASP then calculated the cells in r²SCAN+rVV10 at one k-point, without spin. A learned potential proposes how the ions follow a strain or a field, and directions in which it slides are pinned. That can leave one cell's modulus a fifth too high. The moduli are Voigt's averages, an upper bound. Neighbours are counted within 1.32 times the cation's usual distance to its three nearest anions, and their means are over the cations. The mean bond length averages each kind of bond's median. The formation energy is from the elements' crystals and molecules, with no correction. The electrons' responses are plain r²SCAN's. The spectrum is of independent electrons on a finer mesh, with the empty bands raised by HSE06's shift. Tauc's line is fitted where α is 30,000 to 200,000 per cm, and no gap is given where it ends well below the cells' lowest transitions. The index is at 633 nm, from ε∞ in a finite field, with that spectrum's dispersion.", "check_against_measurements": {"summary": "Against measurements on dense films and bulk glasses of oxides and oxynitrides, this method's mean error, and its root-mean-square error in a change, were: density 1% low and 5% (45 cases); Young's modulus 18% low and 21% (29 cases); index 1% high and 3% (34 cases); dielectric constant κ 3% low and 37% (76 cases); Tauc gap 13% low and 23% (31 cases, and 1 with no value). Over amorphous materials of all sorts, they were 1% high and 2% for 50 bond lengths, and 1% high and 13% for 53 coordination numbers. No formation energy or thermal conductivity was compared.", "properties": {"density": {"bar": "met", "least_change_taken_as_resolved": "12%"}, "Young's modulus": {"bar": "missed, with an error in a change of 21% (23% among films), against a bar of 11% and 64% for predicting no change", "least_change_taken_as_resolved": "26%"}, "refractive index": {"bar": "missed, with an error in a change of 4.1% among films, against a bar of 3.5% and 19% for predicting no change", "least_change_taken_as_resolved": "7%"}, "dielectric constant κ": {"bar": "missed, with an error in a change of 37% (45% among films), against a bar of 15% and 90% for predicting no change", "least_change_taken_as_resolved": "45%"}, "Tauc gap": {"bar": "missed, with an error in a change of 23%, against a bar of 9% and 39% for predicting no change", "least_change_taken_as_resolved": "26%"}, "mean bond length": {"bar": "missed, with an error in a change of 2.7% among films, against a bar of 2% and 22% for predicting no change", "least_change_taken_as_resolved": "4%"}, "mean coordination number": {"bar": "missed, with an error in a change of 13% (15% among films), against a bar of 10% and 69% for predicting no change", "least_change_taken_as_resolved": "17%"}}}, "atoms_in_the_cell": {"Al": 19, "N": 7, "O": 56, "Si": 19}, "density_g_per_cm3": 2.913, "youngs_modulus_gpa": 127.855, "mean_coordination": 4.211, "mean_bond_length_angstrom": 1.743, "formation_energy_ev_per_atom": -2.807, "static_dielectric_constant": 7.069, "refractive_index": 1.665, "tauc_gap_ev": 5.828, "bulk_modulus_gpa": 93.081, "shear_modulus_gpa": 50.294, "electronic_dielectric_constant": 2.73, "hse06_gap_between_levels_at_gamma_ev": 4.763, "failures": [], "structure_from_the_learned_potential": {"cubic_cell_side_angstrom": 10.524, "positions_angstrom": {"Al": [[2.718, 1.748, 9.77], [7.657, 0.887, 9.291], [3.12, 6.758, 2.239], [4.046, 1.856, 6.697], [2.228, 5.866, 7.921], [1.047, 1.019, 6.321], [7.897, 6.423, 2.8], [9.194, 2.228, 1.614], [9.38, 10.04, 2.066], [4.385, 10.303, 8.705], [7.387, 3.155, 7.131], [4.369, 5.609, 10.252], [8.508, 0.371, 6.455], [7.947, 5.57, 5.918], [0.508, 6.742, 5.931], [3.28, 9.869, 1.326], [5.507, 7.077, 4.507], [1.323, 3.808, 6.063], [4.792, 7.545, 7.588]], "N": [[10.473, 0.98, 2.007], [3.994, 1.555, 4.767], [5.607, 8.12, 6.014], [7.644, 4.903, 7.719], [1.315, 0.602, 4.564], [3.806, 6.762, 3.926], [1.579, 5.443, 5.302]], "O": [[9.46, 3.226, 7.935], [6.814, 5.093, 2.469], [7.465, 1.414, 7.601], [8.157, 3.781, 5.561], [6.133, 2.922, 4.134], [2.473, 5.213, 1.85], [6.408, 7.544, 2.96], [4.579, 6.875, 1.06], [9.163, 6.128, 1.671], [7.996, 0.652, 1.648], [3.91, 4.3, 5.018], [7.325, 2.898, 1.117], [0.223, 4.074, 0.99], [2.687, 0.439, 2.588], [9.67, 5.388, 9.523], [7.754, 7.312, 8.774], [4.821, 9.315, 1.833], [3.699, 9.472, 4.738], [8.195, 9.796, 9.215], [2.633, 2.885, 0.523], [6.137, 0.066, 4.635], [5.699, 9.012, 8.852], [9.083, 3.147, 3.122], [5.582, 3.143, 6.624], [0.034, 2.86, 5.415], [1.72, 10.122, 7.146], [0.055, 8.035, 4.942], [6.9, 8.241, 0.532], [9.606, 5.907, 6.665], [5.071, 4.224, 0.522], [9.088, 1.734, 9.928], [8.563, 1.298, 5.004], [1.215, 8.917, 9.533], [3.328, 0.079, 10.272], [5.457, 1.312, 2.334], [8.297, 6.809, 4.57], [0.919, 4.642, 7.717], [5.43, 6.251, 8.848], [10.021, 0.872, 7.363], [2.278, 8.343, 1.444], [1.627, 2.9, 2.916], [2.257, 2.392, 6.607], [6.197, 0.988, 10.249], [3.466, 8.641, 8.223], [0.796, 6.65, 0.35], [3.938, 1.609, 8.494], [1.304, 7.383, 7.446], [8.492, 9.22, 6.027], [2.9, 5.684, 9.442], [10.117, 8.895, 1.019], [8.739, 9.038, 3.324], [7.268, 5.247, 10.412], [6.206, 5.46, 5.212], [4.802, 0.108, 6.904], [1.109, 1.858, 9.119], [3.629, 6.248, 6.77]], "Si": [[2.959, 0.314, 4.302], [9.118, 2.755, 4.659], [5.467, 3.969, 5.175], [10.139, 1.908, 8.681], [5.682, 8.025, 1.562], [5.465, 1.434, 3.975], [6.602, 1.375, 1.231], [5.123, 9.673, 5.594], [7.054, 5.864, 8.944], [0.897, 8.241, 0.445], [9.035, 8.408, 4.75], [7.156, 8.633, 9.474], [6.562, 4.386, 1.072], [1.846, 8.836, 8.049], [3.195, 5.787, 5.144], [1.813, 3.784, 1.551], [9.711, 4.862, 8.007], [10.155, 5.566, 0.552], [1.188, 1.33, 3.014]]}}, "structure_relaxed_by_dft": {"cubic_cell_side_angstrom": 10.516, "positions_angstrom": {"Al": [[2.724, 1.75, 9.766], [7.651, 0.889, 9.291], [3.121, 6.755, 2.231], [4.045, 1.859, 6.697], [2.224, 5.863, 7.91], [1.045, 1.029, 6.315], [7.894, 6.42, 2.798], [9.192, 2.232, 1.592], [9.361, 10.034, 2.052], [4.389, 10.304, 8.705], [7.389, 3.149, 7.123], [4.364, 5.598, 10.244], [8.5, 0.371, 6.452], [7.94, 5.571, 5.915], [0.499, 6.748, 5.928], [3.283, 9.862, 1.323], [5.507, 7.075, 4.509], [1.32, 3.811, 6.057], [4.782, 7.535, 7.58]], "N": [[10.463, 0.976, 1.99], [3.991, 1.551, 4.77], [5.618, 8.116, 6.019], [7.645, 4.893, 7.72], [1.308, 0.596, 4.562], [3.809, 6.764, 3.916], [1.569, 5.447, 5.294]], "O": [[9.449, 3.222, 7.928], [6.809, 5.089, 2.474], [7.468, 1.412, 7.597], [8.155, 3.786, 5.552], [6.134, 2.922, 4.128], [2.468, 5.208, 1.86], [6.405, 7.532, 2.963], [4.582, 6.863, 1.054], [9.166, 6.115, 1.682], [7.98, 0.64, 1.641], [3.906, 4.3, 5.004], [7.321, 2.894, 1.118], [0.224, 4.057, 0.987], [2.681, 0.424, 2.589], [9.653, 5.383, 9.521], [7.751, 7.308, 8.761], [4.825, 9.308, 1.823], [3.7, 9.466, 4.744], [8.203, 9.794, 9.224], [2.639, 2.883, 0.527], [6.138, 0.068, 4.633], [5.698, 9.014, 8.857], [9.077, 3.143, 3.108], [5.581, 3.138, 6.616], [0.035, 2.856, 5.413], [1.716, 10.125, 7.146], [0.051, 8.043, 4.936], [6.912, 8.22, 0.536], [9.592, 5.914, 6.662], [5.065, 4.211, 0.517], [9.081, 1.748, 9.93], [8.554, 1.299, 5.004], [1.214, 8.907, 9.528], [3.329, 0.08, 10.26], [5.443, 1.314, 2.334], [8.29, 6.806, 4.568], [0.908, 4.646, 7.709], [5.424, 6.249, 8.839], [10.012, 0.874, 7.358], [2.284, 8.332, 1.439], [1.626, 2.892, 2.922], [2.258, 2.398, 6.599], [6.188, 0.992, 10.24], [3.466, 8.635, 8.217], [0.802, 6.636, 0.347], [3.943, 1.623, 8.493], [1.299, 7.382, 7.438], [8.478, 9.213, 6.032], [2.897, 5.681, 9.432], [10.107, 8.876, 1.024], [8.716, 9.037, 3.317], [7.262, 5.246, 10.41], [6.2, 5.463, 5.218], [4.801, 0.111, 6.909], [1.116, 1.856, 9.113], [3.624, 6.247, 6.758]], "Si": [[2.95, 0.311, 4.301], [9.112, 2.756, 4.648], [5.462, 3.97, 5.168], [10.137, 1.911, 8.678], [5.685, 8.015, 1.561], [5.461, 1.435, 3.974], [6.591, 1.372, 1.236], [5.128, 9.667, 5.601], [7.048, 5.86, 8.937], [0.897, 8.227, 0.448], [9.019, 8.408, 4.743], [7.158, 8.628, 9.472], [6.556, 4.38, 1.076], [1.844, 8.834, 8.044], [3.183, 5.787, 5.123], [1.813, 3.776, 1.559], [9.693, 4.862, 7.999], [10.15, 5.553, 0.552], [1.181, 1.316, 3.006]]}}, "run_times": ["melt and quench on the learned potential PET-MAD-S 1.6, 6 runs (98 to 101 atoms): 3,196 to 4,171 s each on 4 vCPUs (Intel Xeon).", "r²SCAN+rVV10 relaxation in VASP, 6 runs (98 to 101 atoms): 243 to 349 s each on 16 vCPUs (AMD EPYC, Intel Xeon).", "r²SCAN response to a field in VASP, 4 runs (98 to 101 atoms): 453 to 947 s each on 16 vCPUs (AMD EPYC, Intel Xeon).", "r²SCAN+rVV10 force constants in VASP, 4 runs (98 to 101 atoms): 341 to 518 s each on 16 vCPUs (AMD EPYC, Intel Xeon).", "r²SCAN+rVV10 elastic constants in VASP, 6 runs (98 to 101 atoms): 494 to 1,054 s each on 16 vCPUs (AMD EPYC, Intel Xeon).", "HSE06 levels in VASP, 4 runs (98 to 101 atoms): 88 to 129 s each on 16 vCPUs (AMD EPYC, Intel Xeon).", "r²SCAN optical spectrum in VASP, 4 runs (98 to 101 atoms): 319 to 586 s each on 16 vCPUs (AMD EPYC, Intel Xeon)."]}